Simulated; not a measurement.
{"property": "capture of carriers at a defect's level", "host": "monoclinic HfO₂", "formula": "HfO2", "space_group": "P2_1/c", "defect": "Ta on a site of Hf next to an interstitial N", "symbol": "Ta_Hf–N_i", "level": "(+1/0)", "series": ["Capture at the levels of Ta_Hf–N_i in monoclinic HfO₂", "Capture at the (+1/0) level of Ta_Hf in monoclinic HfO₂, alone and with a neighbouring defect", "Capture at the (+1/0) level of N_i in monoclinic HfO₂, alone and with a neighbouring defect"], "method": "Every value is calculated by DFT, and not measured, in our plane-wave PAW DFT code. Each is under its method's name: the screened hybrid HSE06; DD-r²SCAN, which is r²SCAN with a share of 1/ε∞ = 0.22 of unscreened exact exchange; the middle-range hybrid HISS; or plain r²SCAN, whose gap is too narrow. The cell has 144 sites, on r²SCAN's lattice, with one mean-value k-point and smooth cutoffs centred on 510 eV (HSE06 and HISS) and 540 eV (DD-r²SCAN and r²SCAN). Each charge's start came from a search of many sites, shapes and spins in r²SCAN and HSE06, on an earlier build. HSE06 relaxed those starts. To find two states that a downhill path joins, one charge's structure is then given the other charge and relaxed. Each method relaxed both states at those spins, and followed each along the line through the minima, with closed shells kept unpolarised. Lower electronic states were searched for at both minima's structures, and not at the other points. The points take a looser SCF tolerance than the default, which moved a test's energy by under 0.2 meV. Where the carrier leaves its orbital on the defect, the difference of the two curves is extended as a straight line. Levels have Kumagai and Oba's correction (Phys. Rev. B 89, 195205), and count from that method's own band edges. The ions beyond the cell are added, as a second vibration that a point charge displaces, to the relaxation energies, Huang–Rhys factors, light, barriers and cross-sections. Cross-sections follow Alkauskas, Yan and Van de Walle (Phys. Rev. B 90, 075202), on each method's anharmonic curves. All take HSE06's electron–phonon coupling with the bands within 26 meV of the edge, uncorrected for the cell's charge, and a point charge's Sommerfeld factor at HSE06's harmonic mean mass. That analysis is by our own code. There is no spin–orbit coupling, dispersion term, vibrational entropy or narrowing of the gap by vibrations.", "lab_check": {"result": "This kind missed most of the marks that were set before it was compared with measurements. Only its levels passed. The figures are HSE06's, mostly for Si, Ge and GaN, and no gate oxide or silicon nitride was checked.", "levels": "Passed in HSE06 and DD-r²SCAN, and missed in the other two. 55 of 57 were found, and missed by 0.13 eV on average (10% of the gap), and by up to 0.67. DD-r²SCAN's missed by 0.13, HISS's by 0.18 and r²SCAN's by 0.28. Differences within a host missed by 0.14 eV, which is 90% of their mean size, though those over 0.2 eV had the right sign in 93% of pairs. The only three in oxides (Ga₂O₃ and ZnO) were all about 0.4 eV too shallow (34 to 71% of their depth). HSE06's gaps of GaN and AlN are 8% too narrow, and the other hybrids' 5 to 16% too wide. Oxides' gaps may be further off.", "relaxation_energies": "Missed. 20 were too large by 0.17 eV on average (53% of the measured mean), as an offset and not a factor, and the other hybrids' were larger still. In GaN about 0.07 eV of that comes from how the measured ones are defined. Changes within a host were good to 28%, and those over 0.1 eV had the right sign in 96% of pairs. Ten phonon energies were 37% too low, largely as they leave out the ions beyond the cell.", "light": "Missed. All 16 energies were too low, by 0.45 eV on average (17%; DD-r²SCAN's missed by 12% and HISS's by 11%) and by up to 1.3 in ZnO, though changes over 0.2 eV within a host all had the right sign. Ten widths in GaN were within 11% on average, but their order was unreliable.", "cross_sections": "Missed badly. 30 of 44 got a value. The 16 that release under three times their relaxation energy were off by a median factor of 10, and by up to 10⁵. The other 14 were off by a median factor of about 6,000, and by up to 10¹⁰ or more, nearly all too low, as were all 7 at attractive centres.", "barriers": "Missed. The cross-sections' own had a value for only 11, which missed by 0.02 eV on average, or as much as their size. Of the 16 classical barriers on the curves, 8 were under 0.1 eV, and the rest were 0.12 to 2.3 eV. So a high barrier or a small cross-section here doesn't show that the real capture is slow."}, "known_error": "A random sample, of 69 levels of 25 defects, was repeated in HSE06 in a cell about twice as large, at one k-point. In gaps over 2 eV the levels moved by 0.3% of the gap on average, the relaxation energies by 1.5% of their mean and the barriers by 5% of theirs. In narrower gaps those were 1.3%, 7% and 27%, the last mostly in a few cases. Cross-sections typically moved under twofold, but at worst by over 10⁵ (in Ge). By the later, fuller set of those repeats, about one in nine distances between the minima, and one in seven Huang–Rhys factors, moved by 10% or more. Searching 26 crossings in all coordinates changed their barriers by about 20% of their mean, and lowered 5 by over 0.1 eV. In a small cell, VASP's HSE06 repeated 172 sums of the two relaxation energies to 0.3% of their mean in the wider gaps, and to 0.5% in the narrower. In one more it ended in another electronic state, and was 55% higher. A barrier that rests on an extended curve is rough. Searching 61 defects again, with three times the random moves, found a lower state at 7 of their 183 stable charges (4%).", "definitions": "Q is the mass-weighted distance along the straight line from the higher charge's minimum (x = 0) to the lower's (x = 1). A charge's relaxation energy is its energy at the other's structure above its own minimum. Its phonon energy is from the cell's curvature along Q about that minimum, and its Huang–Rhys factor counts the phonons in its relaxation. A barrier on the curves is the least classical energy at which the two states meet, with the carrier at its band's edge. Tunnelling or a crossing off the line can make a real activation energy far lower, and a repulsive centre's field adds to it. Marcus's is (released − λ)²/4λ, for the mean relaxation energy λ, where the two are within twofold. A capture is inverted if it releases more than the final charge's relaxation energy. Light's energies are vertical ones, between the level and that band's edge. They're given where they lie in the gap and both charges keep the carrier on the defect, and don't show that it glows. A width is at half height, for a Gaussian. It takes one vibration along the line for all those in the cell, and so is narrower than they would give wherever soft and stiff ones both take part. A cross-section is for direct capture by many phonons alone, into one final structure, and is the coefficient over √(3kT/m), with the density-of-states mass. It leaves out capture through excited or hydrogen-like states, other vibrations, Auger capture and light, so a real one can be far larger. The carrier is taken to be in its band, though many oxides trap holes by themselves. A host's atom between the sites, with an empty site beside it, has sometimes just swung aside by about 1 Å, with its bonds whole. A small v is a vacancy.", "notes_with_values_in_HSE06_unless_they_name_another_method": ["In this host HSE06 traps a hole with no defect, about 0.11 eV from its band's edge. So a defect binds one only by as much as its level is deeper than that.", "Some of these results are doubtful; see the notes after them."], "band_gap_eV": {"HSE06": 5.72, "DD-r²SCAN": 6.58, "HISS": 6.58, "r²SCAN": 4.59}, "level_above_valence_band_eV": {"HSE06": 2.12, "DD-r²SCAN": 2.59, "HISS": 2.68, "r²SCAN": 1.39}, "distance_between_the_minima_u½Å": {"HSE06": 3.41, "DD-r²SCAN": 3.41, "HISS": 3.44, "r²SCAN": 3.27}, "longest_move_of_an_atom_Å": {"HSE06": 0.3, "DD-r²SCAN": 0.3, "HISS": 0.29, "r²SCAN": 0.3}, "part_of_each_relaxation_energy_from_ions_beyond_the_cell_eV": 0.28, "states": [{"charge": 1, "net_spin_μB": 1, "structure_in_HSE06": "One O lies between the sites, with 1 N at 1.33 Å, 1 Ta at 2.03 Å, 6 O at 2.36 to 2.82 Å and 3 Hf at 2.53 to 2.89 Å. One N lies on a 3-fold site of O, with 1 O at 1.33 Å, 1 Ta at 2.10 Å and 2 Hf at 2.20 to 2.44 Å. One Ta lies on a 7-fold site of Hf, with 7 O at 1.99 to 2.27 Å and 1 N at 2.10 Å.", "relaxation_energy_eV": {"HSE06": 1.49, "DD-r²SCAN": 1.55, "HISS": 1.64, "r²SCAN": 1.26}, "phonon_energy_meV": {"HSE06": 29, "DD-r²SCAN": 30, "HISS": 30, "r²SCAN": 28}, "Huang_Rhys_factor": {"HSE06": 45.0, "DD-r²SCAN": 46.0, "HISS": 48.0, "r²SCAN": 38.0}}, {"charge": 0, "net_spin_μB": 0, "structure_in_HSE06": "One O lies between the sites, with 1 N at 1.46 Å, 1 Ta at 2.01 Å, 2 Hf at 2.17 to 2.69 Å and 5 O at 2.32 to 2.70 Å. One N lies on a 3-fold site of O, with 1 O at 1.46 Å, 1 Ta at 2.03 Å and 2 Hf at 2.17 to 2.21 Å. One Ta lies on a 7-fold site of Hf, with 7 O at 1.98 to 2.29 Å and 1 N at 2.03 Å.", "relaxation_energy_eV": {"HSE06": 1.61, "DD-r²SCAN": 1.66, "HISS": 1.72, "r²SCAN": 1.49}, "phonon_energy_meV": {"HSE06": 34, "DD-r²SCAN": 34, "HISS": 35, "r²SCAN": 34}, "Huang_Rhys_factor": {"HSE06": 42.0, "DD-r²SCAN": 43.0, "HISS": 44.0, "r²SCAN": 39.0}}], "electron_capture": {"reaction": "Ta_Hf–N_i(+1) + e⁻ → Ta_Hf–N_i(0)", "centre": "attractive", "energy_released_eV": {"HSE06": 3.6, "DD-r²SCAN": 3.99, "HISS": 3.89, "r²SCAN": 3.19}, "Marcus's_barrier_eV": {"HSE06": 0.68, "DD-r²SCAN": 0.89, "HISS": 0.73, "r²SCAN": 0.6}, "emitted_light_eV": {"HSE06": 1.98, "DD-r²SCAN": 2.34, "HISS": 2.17, "r²SCAN": 1.71}, "its_width_at_0_K_eV": {"HSE06": 0.57, "DD-r²SCAN": 0.59, "HISS": 0.6, "r²SCAN": 0.56}, "absorbed_light_that_frees_the_carrier_eV": {"HSE06": 5.08, "DD-r²SCAN": 5.55, "HISS": 5.53, "r²SCAN": 4.46}, "doubts_on_the_cross_section": "With the coupling at Ta_Hf–N_i(+1) instead, HSE06 gives 2.1e-23 cm². An attractive centre often captures much faster through its hydrogen-like states.", "direct_multiphonon_cross_section_at_300_K_cm²": {"HSE06": 1e-21, "DD-r²SCAN": 5.2e-24, "HISS": 1.4e-22, "r²SCAN": 4.6e-20}, "its_range_among_the_hybrids_in_decades": 2.3, "in_HSE06": {"coupling_eV_per_u½Å": 0.012, "coupling_taken_at": "Ta_Hf–N_i(0)", "Sommerfeld_factor_at_300_K": 10.0, "coefficient_at_300_K_cm³_per_s": 9.6e-15, "cross_section_cm²": {"150 K": 5e-23, "450 K": 1.8e-20}, "its_activation_energy_near_300_K_eV": 0.16}}, "hole_capture": {"reaction": "Ta_Hf–N_i(0) + h⁺ → Ta_Hf–N_i(+1)", "centre": "neutral", "energy_released_eV": {"HSE06": 2.12, "DD-r²SCAN": 2.59, "HISS": 2.68, "r²SCAN": 1.39}, "barrier_rests_on_an_extended_curve_in": "HSE06 and r²SCAN", "barrier_on_the_curves_eV": {"HSE06": 0.09, "r²SCAN": 0.0}, "Marcus's_barrier_eV": {"HSE06": 0.05, "DD-r²SCAN": 0.15, "HISS": 0.15, "r²SCAN": 0.0}, "emitted_light_eV": {"HSE06": 0.64, "DD-r²SCAN": 1.03, "HISS": 1.05, "r²SCAN": 0.13}, "its_width_at_0_K_eV": {"DD-r²SCAN": 0.57, "HISS": 0.59}, "absorbed_light_that_frees_the_carrier_eV": {"HSE06": 3.74, "DD-r²SCAN": 4.24, "HISS": 4.4, "r²SCAN": 2.88}, "direct_multiphonon_cross_section_at_300_K_cm²": {"HSE06": 1.2e-16, "DD-r²SCAN": 4.2e-18, "HISS": 5.8e-18, "r²SCAN": 1.1e-15}, "its_range_among_the_hybrids_in_decades": 1.5, "in_HSE06": {"coupling_eV_per_u½Å": 0.0054, "coupling_taken_at": "Ta_Hf–N_i(+1)", "Sommerfeld_factor_at_300_K": 1.0, "coefficient_at_300_K_cm³_per_s": 8.1e-10, "cross_section_cm²": {"150 K": 1e-16, "450 K": 1.5e-16}, "its_activation_energy_near_300_K_eV": 0.01}}, "agreement_between_methods": {"the_level_lies": {"in the gap's lower half": "HSE06, DD-r²SCAN, HISS and r²SCAN"}, "the_lower_barrier_on_the_curves_is": {"the hole's": "HSE06, DD-r²SCAN, HISS and r²SCAN"}, "the_electron's_capture_is": {"inverted": "HSE06, DD-r²SCAN, HISS and r²SCAN"}, "the_hole's_capture_is": {"inverted": "HSE06, DD-r²SCAN, HISS and r²SCAN"}, "range_of_λ_among_the_hybrids_as_percent_of_its_mean": 8}, "atoms_in_HSE06": {"orbital_that_takes_the_carrier": "By Löwdin's projections at x = 0.5 and one k-point, which can make like atoms differ, it has 44% on N1 (mostly p), 26% on O1 (mostly p) and 7% on Hf2 (mostly d), and 1% on the half of the atoms that is furthest from the defect.", "bonds_and_near_distances_that_change_most_Å_from_+1_to_0": ["Hf2–O1 2.531 → 2.171", "Hf2–N1 2.441 → 2.213", "O1–N1 1.328 → 1.459", "Hf2–O11 2.055 → 2.183", "O1–Hf1 2.890 → 2.994", "O5–Ta1 2.080 → 2.164"], "columns": "atom | place at x = 0, in Å from the defect's middle | move to x = 1, in Å | moments at x = 0 and 1, in μB | Bader charges likewise", "nearest_atoms": ["Ta1 | 0.90 -0.72 -0.62 | -0.05 0.07 0.04 | 0.00 0.00 | 3.03 3.02", "O1 | -0.57 -0.18 0.68 | 0.17 0.02 0.24 | 0.33 0.00 | -0.69 -0.86", "N1 | -0.32 0.90 -0.06 | 0.07 0.06 0.05 | 0.47 0.00 | -0.58 -0.94", "O2 | -0.70 -1.85 -0.98 | -0.04 0.08 0.06 | 0.01 0.00 | -1.31 -1.31", "O3 | 1.52 -2.07 0.79 | -0.01 0.01 0.01 | 0.00 0.00 | -1.38 -1.38", "O4 | 2.38 0.46 -1.48 | 0.00 0.02 -0.02 | 0.00 0.00 | -1.38 -1.39", "O5 | 1.93 -2.12 -1.75 | -0.01 0.00 0.01 | 0.00 0.00 | -1.38 -1.39", "O6 | 0.16 -0.03 -2.44 | 0.01 0.01 -0.02 | 0.02 0.00 | -1.33 -1.34", "Hf1 | -2.18 2.08 -0.14 | 0.06 -0.04 -0.01 | 0.02 0.00 | 2.73 2.73", "O7 | 1.91 0.42 1.07 | 0.14 0.00 -0.01 | 0.01 0.00 | -1.39 -1.39", "O8 | -0.83 0.23 2.98 | -0.11 0.10 0.14 | 0.03 0.00 | -1.33 -1.34", "Hf2 | 0.43 1.61 2.15 | -0.05 -0.08 -0.12 | 0.04 0.00 | 2.76 2.73", "O9 | -1.27 -2.50 1.76 | -0.02 -0.02 0.02 | 0.00 0.00 | -1.35 -1.35", "O10 | -1.29 2.64 1.73 | -0.01 0.02 -0.01 | 0.01 0.00 | -1.36 -1.36", "O11 | 1.07 3.03 3.49 | 0.00 -0.02 -0.01 | 0.00 0.00 | -1.40 -1.41"]}, "curves_in_HSE06": {"columns": "x | Q in u½Å | the cell's energy in eV above its own minimum, of Ta_Hf–N_i(+1) | of Ta_Hf–N_i(0). Brackets mark a point that the curve leaves out, as one charge's electrons are changing their state there or before it, and a dash one that wasn't obtained.", "points": ["-1.50 | -5.12 | 2.601 | (6.472)", "-1.10 | -3.76 | 1.401 | 4.851", "-0.72 | -2.46 | 0.599 | 3.453", "-0.35 | -1.18 | 0.137 | 2.251", "0.00 | 0.00 | 0.000 | 1.327", "0.25 | 0.85 | 0.073 | 0.784", "0.50 | 1.70 | 0.295 | 0.367", "0.75 | 2.56 | 0.670 | 0.097", "1.00 | 3.41 | 1.202 | 0.000", "1.30 | 4.45 | (2.033) | 0.163", "1.58 | 5.38 | (2.720) | 0.624", "1.85 | 6.29 | – | 1.425", "2.11 | 7.20 | – | 2.627"]}, "host_crystal": {"primitive_cell_Å": ["5.1136 0.0000 -0.0068", "0.0000 5.1816 0.0000", "-0.8647 0.0000 5.2237"], "supercell_matrix": [[-1, 2, -1], [1, 2, 1], [2, -1, -1]], "nearest_image_Å": 12.4, "means_over_directions_in_r²SCAN": {"optical_permittivity": 4.55, "static_permittivity": 17.6, "mean_longitudinal_optical_phonon_meV": 83}, "masses_of_one_band_and_valley_in_HSE06": {"electron": {"density_of_states": 1.6, "harmonic_mean": 1.3}, "hole": {"density_of_states": 3.1, "harmonic_mean": 2.7}}}, "notes_on_the_results": {"notes_with_values_in_HSE06_unless_they_name_another_method": ["Ta_Hf–N_i(+1) is never the lowest charge (a negative U), by at least 0.08 eV: +2 and 0 are equal at 2.20 eV from the valence band's edge."]}, "run_times": ["HSE06 relaxation and search for lower electronic states in our DFT code, 3 runs (145 atoms): 32 to 33 s each on one H100.", "HSE06 in our DFT code: both charges' relaxations, the points of both curves, and the searches for lower electronic states (145 atoms): 237 s on one H100.", "HSE06 relaxation of the perfect supercell, and band edges in the primitive cell, in our DFT code (144 atoms): 19 s on one H200.", "HSE06 electron–phonon couplings with the band edges in our DFT code (145 atoms): 186 s on one H100.", "DD-r²SCAN in our DFT code: both charges' relaxations, the points of both curves, and the searches for lower electronic states (145 atoms): 298 s on one H100.", "DD-r²SCAN relaxation of the perfect supercell, and band edges in the primitive cell, in our DFT code (144 atoms): 17 s on one H200.", "HISS in our DFT code: both charges' relaxations, the points of both curves, and the searches for lower electronic states (145 atoms): 350 s on one H100.", "HISS relaxation of the perfect supercell, and band edges in the primitive cell, in our DFT code (144 atoms): 49 s on one H200.", "r²SCAN in our DFT code: both charges' relaxations, the points of both curves, and the searches for lower electronic states (145 atoms): 1,292 s on 32 vCPUs (AMD EPYC 9755).", "r²SCAN relaxation of the perfect supercell, and band edges in the primitive cell, in our DFT code (144 atoms): 20 s on 32 vCPUs (AMD EPYC)."]}